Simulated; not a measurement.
{"formula": "Ag2Au7Zn2", "space_group": "P-1", "property": "Mössbauer parameters", "of": {"nucleus": "197Au"}, "method": {"name": "r²SCAN", "program": "dft", "known_error": "Those of linear gold(I) were 11 to 38% too small, and those of square-planar gold(III) up to 1.9 mm/s off, most of all where the measured one is near zero."}, "notes": ["Spin–orbit coupling is left out, which can move the gradients at and beside Au. In our tests it moved some heavy elements' by next to nothing, and Bi's in Bi₂Se₃ by over half.", "Where the asymmetry is near 1, the signs and Vzz's axis say little."], "caution": "Some of these results are doubtful; see the notes after them.", "values": {"sites": {"Au1": {"isomer_shift_mm_per_s": null, "quadrupole_splitting_mm_per_s": 1.69, "Vzz_1e21_V_per_m2": 15.0, "asymmetry": 0.63, "Vzz_axis": "at 62° to its shortest bond (to Ag)"}, "Au2": {"isomer_shift_mm_per_s": null, "quadrupole_splitting_mm_per_s": -1.28, "Vzz_1e21_V_per_m2": -11.4, "asymmetry": 0.61, "Vzz_axis": "towards a neighbouring Au"}, "Au3": {"isomer_shift_mm_per_s": null, "quadrupole_splitting_mm_per_s": 1.79, "Vzz_1e21_V_per_m2": 16.5, "asymmetry": 0.36, "Vzz_axis": "at 37° to its shortest bond (to Zn)"}, "Au4": {"isomer_shift_mm_per_s": null, "quadrupole_splitting_mm_per_s": -1.17, "Vzz_1e21_V_per_m2": -9.86, "asymmetry": 0.85, "Vzz_axis": "at 53° to its shortest bond (to Zn)"}}}, "structure": {"cell": {"a": 5.219, "b": 5.557, "c": 7.347, "alpha": 110.06, "beta": 101.03, "gamma": 98.86}, "sites": [["Ag", "2i", 0.297, 0.0536, 0.3813], ["Au", "1a", 0, 0, 0], ["Au", "2i", 0.1734, 0.7668, 0.6429], ["Au", "2i", 0.3159, 0.5114, 0.2861], ["Au", "2i", 0.4605, 0.7611, 0.0261], ["Zn", "2i", 0.1525, 0.3252, 0.7308]], "relaxed_in": "r²SCAN", "starting_structure": "a calculated one from the Alexandria database"}, "ground_state": {"method": "r²SCAN", "program": "dft", "energy_above_hull_meV_per_atom": 57, "magnetic_order": "none"}, "notes_on_the_results": {"notes": ["The parameters are for atoms at rest. Velocities are for the γ ray of 77.3 keV. The splitting has the sign of eQVzz, for the ground level's tabulated quadrupole moment Q of +547 mb (Stone, IAEA, INDC(NDS)-0833, 2021). A site's number counts its element's sites in the structure's order.", "At Au1 the isomer shift comes out as +0.06 mm/s.", "At Au2 the isomer shift comes out as +0.51 mm/s.", "At Au2, a coarser mesh of k-points changes the quadrupole splitting by 0.07 mm/s.", "At Au3 the isomer shift comes out as +0.59 mm/s.", "At Au4 the isomer shift comes out as +0.48 mm/s.", "At Au4, a coarser mesh of k-points changes the quadrupole splitting by 0.06 mm/s.", "By Löwdin's projections in the DFT code, Au1's d orbitals hold 9.80 electrons, and dxy + dx²−y² − (dxz + dyz)/2 − dz² is −0.03, with z along the axis of Vzz; Au2's d orbitals hold 9.79 electrons, and dxy + dx²−y² − (dxz + dyz)/2 − dz² is +0.02, with z along the axis of Vzz; Au3's d orbitals hold 9.80 electrons, and dxy + dx²−y² − (dxz + dyz)/2 − dz² is −0.02, with z along the axis of Vzz. These counts move charge from anions to cations, so they compare only between sites with like neighbours, and to about 0.03 electron. A positive imbalance makes Vzz more positive, but uneven p orbitals, which aren't counted, often outweigh it.", "The isomer shift is against a source in Pt, from the density at the nucleus by a straight line that is fitted to the measured shifts of 12 sites. It misses those by nearly a fifth of their range, so the shift isn't given as a value."]}, "run_times": {"this_property": ["r²SCAN single point with electric field gradients (11 atoms, 1,056 k-points): 38 s on 16 vCPUs (Intel Xeon).", "r²SCAN single point with electric field gradients on a coarser k-mesh as a check (11 atoms, 540 k-points): 46 s on 16 vCPUs (Intel Xeon).", "r²SCAN single point (11 atoms, 480 k-points): 52 s on 16 vCPUs (Intel Xeon).", "Together these used 36 vCPU-minutes."]}}